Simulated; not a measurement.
{"formula": "La6Bi2AsTe3", "space_group": "C2/m", "property": "Bader charges", "method": {"name": "r²SCAN+rVV10, with Bader's analysis of the density", "program": "our DFT code", "known_error": "In our tests on over 100 crystals, our DFT code's and VASP's mean charges of an element differed by 0.01 e in the median, and by about 0.3 e at most, in perchlorates, where our DFT code's match a calculation with all the electrons."}, "notes": ["A Bader charge is not an oxidation state: in a salt it's usually smaller, and in an alloy it also counts how the atoms share the space.", "Our own script averages the atoms' charges, and gives any maximum of the density on a bond between two like atoms of a non-metal or metalloid to those atoms.", "Electrons between the atoms, as in an electride, count as an atom's unless the density has a maximum there.", "The values leave out spin–orbit coupling."], "values": {"mean_charges_e": {"La": 1.55, "Bi": -1.61, "As": -1.86, "Te": -1.4}, "mean_basin_volumes_Å3": {"La": 24.7, "Bi": 45.0, "As": 37.5, "Te": 43.8}}, "structure": {"cell": {"a": 19.947, "b": 4.567, "c": 9.177, "beta": 103.19}, "sites": [["La", "4i", 0.157, 0, 0.0789], ["La", "4i", 0.1663, 0, 0.5828], ["La", "4i", 0.4989, 0, 0.2276], ["Bi", "4i", 0.3339, 0, 0.6667], ["As", "2a", 0, 0, 0], ["Te", "2c", 0, 0, 0.5], ["Te", "4i", 0.3299, 0, 0.1647]], "relaxed_in": "r²SCAN+rVV10", "starting_structure": "a calculated one from the Alexandria database"}, "ground_state": {"method": "r²SCAN+rVV10", "program": "our DFT code", "energy_above_hull_meV_per_atom": 13, "magnetic_order": "none"}, "run_times": {"this_property": ["Our DFT code, r²SCAN+rVV10 single point with Bader charges (12 atoms, 240 k-points): 29 s on 16 vCPUs (AMD EPYC)."]}}